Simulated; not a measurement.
{"formula": "Zr3NiIr2ZnGa2", "space_group": "Amm2", "property": "electric field gradients and quadrupole couplings", "method": {"name": "r²SCAN", "program": "our DFT code", "known_error": "These runs use's own PAW data, which differ from the ground state's."}, "notes": ["The gradients are for atoms at rest. Vzz is the tensor's principal value of largest size. A coupling is the size of eQVzz/h, for the isotope's tabulated quadrupole moment Q (Stone, IAEA, INDC(NDS)-0833, 2021). A site's number counts its element's sites in the structure's order.", "Spin–orbit coupling is left out, which can move the gradients at and beside Ir. In our tests it moved some heavy elements' by next to nothing, and Bi's in Bi₂Se₃ by over half."], "caution": "Some of these results are doubtful; see the notes after them.", "structure": {"cell": {"a": 3.355, "b": 12.391, "c": 7.18}, "sites": [["Zr", "2a", 0, 0, 0], ["Zr", "4d", 0, 0.1973, 0.3978], ["Ni", "2a", 0, 0, 0.6027], ["Ir", "4e", 0.5, 0.1683, 0.0966], ["Zn", "2b", 0.5, 0, 0.3413], ["Ga", "4e", 0.5, 0.1267, 0.7252]], "relaxed_in": "r²SCAN", "starting_structure": "a calculated one from the Open Quantum Materials Database"}, "values": {"sites": {"Zr1": {"Vzz_1e21_V_per_m2": 5.6, "asymmetry": 0.07, "isotope": "91Zr", "quadrupole_coupling_size_MHz": 23.8, "highest_NQR_line_MHz": 7.14}, "Zr2": {"Vzz_1e21_V_per_m2": 6.05, "asymmetry": 0.17, "isotope": "91Zr", "quadrupole_coupling_size_MHz": 25.8, "highest_NQR_line_MHz": 7.68}, "Ni": {"Vzz_1e21_V_per_m2": 3.6, "asymmetry": 0.6, "isotope": "61Ni", "quadrupole_coupling_size_MHz": 14.1, "highest_NQR_line_MHz": 7.46}, "Ir": {"Vzz_1e21_V_per_m2": 38.3, "asymmetry": 0.01, "Vzz_axis": "along a", "isotope": "191Ir", "quadrupole_coupling_size_MHz": 756, "highest_NQR_line_MHz": 378}, "Zn": {"Vzz_1e21_V_per_m2": 1.97, "asymmetry": 0.37, "isotope": "67Zn", "quadrupole_coupling_size_MHz": 5.82, "highest_NQR_line_MHz": 1.7}, "Ga": {"Vzz_1e21_V_per_m2": 2.79, "asymmetry": 0.73, "isotope": "69Ga", "quadrupole_coupling_size_MHz": 11.5, "highest_NQR_line_MHz": 6.27}}}, "ground_state": {"method": "r²SCAN", "program": "our DFT code", "energy_above_hull_meV_per_atom": 24, "magnetic_order": "none"}, "notes_on_the_results": {"notes": ["By Löwdin's projections in our DFT code, Ir's d orbitals hold 8.04 electrons, and dxy + dx²−y² − (dxz + dyz)/2 − dz² is +0.04, with z along the axis of Vzz. These counts move charge from anions to cations, so they compare only between sites with like neighbours, and to about 0.03 electron. A positive imbalance makes Vzz more positive, but uneven p orbitals, which aren't counted, often outweigh it.", "The gradient at Ir is less sure than the known error says.", "The gradient at Ni is less sure than the known error says. In our repeats of gradients over 0.3 × 10²¹ V/m² that passed our other checks, our DFT code's and VASP's sizes differed by over a quarter at 17 of 48 sites of Ni, against 4% of the sites of most other elements.", "At Zr1, Zr2, Ni, Zn and Ga, a coarser mesh of k-points may change the gradient by up to a quarter, or by 0.04 × 10²¹ V/m² where it is small."]}, "run_times": {"this_property": ["Our DFT code, r²SCAN single point with electric field gradients (9 atoms, 2,688 k-points): 3.6 min on 4 vCPUs (Intel Xeon).", "Our DFT code, r²SCAN single point with electric field gradients on a coarser k-mesh as a check (9 atoms, 1,260 k-points): 1.7 min on 4 vCPUs (Intel Xeon).", "Our DFT code, r²SCAN single point (9 atoms, 600 k-points): 64 s on 4 vCPUs (AMD EPYC).", "Together these used 26 vCPU-minutes."]}}